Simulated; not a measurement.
{"formula": "Mg4Rh5Ge", "space_group": "P4/mmm", "property": "relaxed structure and formation energy", "method": {"name": "r²SCAN", "program": "dft", "known_error": "On alloys and other crystals with few anions or none in our tests, it missed measured formation enthalpies by 0.05 eV per atom and volumes by 1.5% on average. Its competing phases and elements may have used any of our builds. Put on one zero, their energies agreed within 0.13 meV per atom in nine of ten, but about one magnetic run in fifty ended in another state."}, "notes": ["A learned potential took the relaxation's first steps, and DFT finished it. No distortion of lower symmetry was looked for, except any that an order of spins or orbitals brings, so the crystal may be unstable against one.", "The hull is built from a list of measured and predicted phases of these elements, in the same method. Most of those were relaxed by a learned potential and then loosely by DFT, which in a few left the potential's cell as it was.", "In our tests the cohesive energies of 22 transition metals missed by 0.4 eV per atom on average, and a compound carries its elements' errors in proportion.", "The states at the Fermi level are averaged over about 0.1 eV.", "A label such as Mg1 counts that element's sites, in the structure's order.", "The formation energy is relative to hcp Mg, fcc Rh and diamond Ge.", "Our list of phases has no other structure of this formula, so none was compared."], "structure": {"cell": {"a": 3.06, "c": 15.49}, "sites": [["Mg", "2g", 0, 0, 0.1002], ["Mg", "2g", 0, 0, 0.2986], ["Rh", "1c", 0.5, 0.5, 0], ["Rh", "2h", 0.5, 0.5, 0.2009], ["Rh", "2h", 0.5, 0.5, 0.4099], ["Ge", "1b", 0, 0, 0.5]], "relaxed_in": "r²SCAN", "before_relaxation": {"source": "a calculated one from the Alexandria database", "space_group": "P4/mmm", "cell": {"a": 3.089, "c": 15.63}, "sites": [["Mg", "2g", 0, 0, 0.1001], ["Mg", "2g", 0, 0, 0.2981], ["Rh", "1c", 0.5, 0.5, 0], ["Rh", "2h", 0.5, 0.5, 0.2007], ["Rh", "2h", 0.5, 0.5, 0.4092], ["Ge", "1b", 0, 0, 0.5]]}}, "values": {"formation_energy_eV_per_atom": -0.527, "energy_above_hull_meV_per_atom": 73, "cohesive_energy_eV_per_atom": 4.32, "band_gap_eV": 0.0, "states_at_fermi_level_per_eV_per_atom": 0.33, "unenhanced_sommerfeld_coefficient_mJ_per_K2_per_mol_of_atoms": 0.77, "density_g_per_cm3": 7.84, "volume_Å3_per_atom": 14.5, "magnetic_order": "none", "dimensions_of_bonding": 3, "is_polar": false, "nearest_neighbours_Å": {"Rh–Ge": 2.57, "Mg–Rh": 2.64}, "neighbours": {"Mg1": "8 Rh (4 at 2.66 and 4 at 2.67 Å) and 6 Mg (4 at 3.06, 1 at 3.07 and 1 at 3.10 Å)", "Mg2": "8 Rh (4 at 2.64 and 4 at 2.77 Å), 5 Mg (4 at 3.06 and 1 at 3.07 Å) and 1 Ge at 3.12 Å", "Rh1": "8 Mg at 2.66 Å and 6 Rh (4 at 3.06 and 2 at 3.11 Å)", "Rh2": "8 Mg (4 at 2.64 and 4 at 2.67 Å) and 5 Rh (4 at 3.06 and 1 at 3.11 Å)", "Rh3": "4 Ge at 2.57 Å, 4 Mg at 2.77 Å and 5 Rh (1 at 2.79 and 4 at 3.06 Å)", "Ge": "8 Rh at 2.57 Å, 4 Ge at 3.06 Å and 2 Mg at 3.12 Å"}, "lowest_mixture_of_other_formulas": [{"formula": "Mg5Rh6Ge", "space_group": "Immm", "share_of_atoms": 0.6, "formation_energy_eV_per_atom": -0.583, "structure_is_from": "Alexandria"}, {"formula": "Mg3Rh4Ge", "space_group": "R-3m", "share_of_atoms": 0.4, "formation_energy_eV_per_atom": -0.626, "structure_is_by_analogy": true}], "energy_above_that_mixture_meV_per_atom": 73}, "notes_on_the_results": {"notes": ["No lower state came from starting with parallel spins."]}, "run_times": {"relaxation_and_ground_state": ["The learned potential PET-MAD, first guess at the structure, which DFT may not use (10 atoms): 18 s on 4 vCPUs (AMD EPYC).", "r²SCAN single point, 5 runs (10 atoms): from 7 s (256 k-points, light settings) to 27 s (256 k-points, spin-polarised, light settings) on 4 vCPUs, summing to 93 s.", "r²SCAN relaxation, 2 runs (10 atoms): 7 s (576 k-points, 4 steps) and 8 s (288 k-points, 5 steps) on 16 vCPUs (AMD EPYC).", "r²SCAN single point with band energies (10 atoms, 324 k-points, bands at 162 k-points): 6 s on 16 vCPUs (AMD EPYC).", "Together these used 13 vCPU-minutes."]}}